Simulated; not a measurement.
{"film": "amorphous Ga₂O₃", "defect": "one added H", "series": "Added H atoms in amorphous Ga₂O₃, from site to site", "method": "Plane-wave PAW DFT in our DFT code, at the one k-point (¼, ¼, ¼) and at the film's own fixed lattice. r²SCAN found the structures, with the middle of a smooth cutoff at 330 eV in the searches and then at 540 eV. HSE06, DD-PBE0 and HISS are single points at those structures, at 510 eV. DD-PBE0 has 1/ε∞ = 0.307 of exact exchange, by the film's calculated ε∞, and HISS is a double range-separated hybrid. An even number of electrons was relaxed without spin, and then tested for a lower magnetic state in r²SCAN, but in the hybrids only at saddles with a narrow gap. \"HSE06, relaxed\" is no single point, but has each structure converged again in HSE06. At each charge DFT relaxed starting structures about the site, and for a full shell that stayed there a learned potential proposed more. The lowest form at the site was taken, which needn't be the lowest in the cell. Where hops were searched, it then settled, step by step, into any lower minimum that it reaches with its electrons kept, either over less than 0.2 eV or, if that minimum is no hop away, by a way no higher than its lowest hop. Values are for the settled form unless they say otherwise. H was searched throughout one sphere, of radius 3.5 Å about an O, so its forms lie at different places. At +1 it's a hydroxyl. At −1 it was searched as H⁻ on metal, and separately as a hydroxyl beside two electrons that metals trap within 4.2 Å of the H, and a level takes the lower of those in each method unless it says otherwise. That second search mostly began by drawing two metals together as the O between them made way. It had no learned potential, hops or settling, so how fast its form arises is unknown, and charge 0 wasn't started from it. A hop moves an O or H by over 1.5 Å to another site, or changes what an H is bonded to. It keeps any trapped electrons at every minimum and saddle on its way, and in r²SCAN has a barrier back of at least 0.15 eV. Its barrier is r²SCAN's highest saddle over the start, with no zero-point energy or correction for images. Where it has several, those within 0.1 eV of that one were tested too, and some lower ones, as where its prefactor is large. Its rate adds the waiting time over any of them that lengthens the wait by a quarter or more in some method. An untested one may still be the slowest. A rate is along that one way, and counts no time in any minimum but the start. A hop's end may fall further. A single hop may be undone, so these aren't the activation energies of diffusion. Climbing-image nudged elastic bands (NEBs) ran towards the likeliest neighbouring minima. A saddle was sought at each hump, and any that converged was relaxed down both sides, until saddles, or NEBs with no hump, joined the two ends, or a few rounds had run. The lowest hops found are given, with each sort of end in turn. Rates are from harmonic transition-state theory with quantum modes and no thermal expansion, times Skodje and Truhlar's tunnelling factor for a parabolic barrier. A prefactor is one saddle's rate divided by exp(−barrier/kT), so it includes the zero-point energy, which the barrier leaves out. Every method's rate has r²SCAN's prefactor, in which any other mode within 15 cm⁻¹ of zero counts as 15. The modes are the whole cell's, at the lower cutoff. Structures and charges are r²SCAN's. In, Ga and Zn count as bonded to O within 2.65, 2.35 and 2.5 Å, and to H within 2.45, 2.2 and 2.25. A bond to O is broken or made if it passes that by 0.15 Å on both sides. Coordinates are in Å from the O, the vacant site, the H or the middle of two H.", "film's_making": "The film is modelled by 8 cubic, periodic and stoichiometric cells of 180 atoms, with no surface and no hydrogen of their own. A learned potential cooled each from a melt, at 10 K/ps from 1,900 to 700 K, at no pressure. r²SCAN relaxed the cells to zero pressure, though a cube keeps a shear stress of about 1 GPa, and aged them: it put a vacancy (neutral, and +2) or a proton at each O, or a hydride beside each metal atom, relaxed, undid that and relaxed again, and kept any form that was over 0.04 eV lower with no O–O or metal–metal bond. A wider search can still find lower ones. A sputtered or ALD film isn't made so, and its structure may differ.", "known_errors": "At 34 sites r²SCAN's search was repeated with twice the effort and another seed. Of their 50 lowest barriers, 37 stayed within 0.05 eV. The rest moved by a median of 24%, and three several-fold, mostly as the defect began in another form. At the full cutoff and with opposite finite differences, 12 hops' r²SCAN prefactors moved by 0.08 of a decade (root mean square; 20%), but the harmonic approximation itself wasn't tested. Converged again in cells eight times as large, in r²SCAN at the lower cutoff, 61 barriers moved by 0.10 eV (root mean square; 12% of their mean), and most where the defect rearranges the film widely. Nine more had saddles whose filled level lay over r²SCAN's conduction edge or within 0.3 eV of it, and at least four of those ionised. Even with their electrons kept at the defect, the nine fell by 25% on average (17% in HSE06 at those structures), and two by over 75%. At the same structures, 31 r²SCAN barriers differed in VASP by 0.05 eV (root mean square; 6%). Against the RPA at the same structures, 36 barriers of defects with H were on average 12% lower in r²SCAN, and 7 to 8% in HSE06 and DD-PBE0, while HISS's scattered by 12%. For 24 of bare vacancies, the root mean square difference was 5% in HSE06 and DD-PBE0, 10% in r²SCAN and 14% in HISS. ", "lab_check": "We found no measurement of single hops in a film, or of H⁻'s, so only H⁺'s long-range diffusion was tested. For H⁺ in crystalline In₂O₃, HSE06's diffusivity at 450 °C was 6 times the measured one, within our bar of 30 times, but its activation energy was 44% (0.21 eV) too high, which misses our bar of 25%. In amorphous InGaZnO₄, HSE06's diffusivity (a geometric mean of eight cells) was off from four measured ones by a factor of 12 (from the logarithms' root mean square), within the bar of 30, being about 12 times too low at 100 °C and 19 times too high at 400. Its activation energy was 54% (0.44 eV) over the slope through those four, which misses the bar of 25%, and the other methods' were 46 to 68% over. The search was widened after the first comparison, in which HSE06 had a factor of 14 and 61%. The four are from one study, by way of a later paper's figure, of films rich in H whose ratio we took to be 1:1:1, and don't lie on one line: deuterium's slope up to 200 °C is 0.89 eV, and H's from 300 °C is 1.29. In crystalline ZnO, where we set no bar as measured slopes disagree, HSE06's diffusivity at 300 °C was about 85 times two measured ones, which traps may lower. Models of films' anneals and transistors' drift that were built on like calculations have missed their tests against measurements.", "cell": {"atoms": "Ga72 O108", "side_Å": 12.74, "film's_density_g/cm³": 5.26}, "site": "cell 3, site 104, an O that was chosen at random, apart from its cell's others", "charges": [{"charge": "+1", "start": {"hydrogen_is": "a hydroxyl", "hydrogen": [{"nearest_O_Å": 0.975, "next_O_Å": 1.89, "between_those_O_Å": 2.85, "nearest_O's_metals": "Ga at 1.95 Å (5 O), Ga at 1.96 Å (5 O)", "Bader_charge_e": 0.6}]}, "search": "20 relaxations at neighbouring places, 32 NEBs and 35 saddles", "hops": [{"hop": "the proton moves to another O", "saddles_on_the_way": 2, "H_moves_Å": [2.64], "film's_change": {"furthest_move": "O by 0.56 Å", "move_over_0.5_Å": "1 O and 1 Ga", "bonds_broken": "2 Ga–O", "bonds_made": "1 Ga–O"}, "saddle": {"its_unstable_mode_moves_most": "H", "hydrogen": [{"nearest_O_Å": 1.189, "next_O_Å": 1.27, "between_those_O_Å": 2.36, "nearest_O's_metals": "Ga at 1.91 Å (4 O), Ga at 2.12 Å (6 O), Ga at 2.12 Å (6 O)", "Bader_charge_e": 0.61}], "atoms_within_3.5_Å_of_the_moving_H_xyz": "H 0.00 0.00 0.00; O -0.93 0.73 -0.15; O 0.86 -0.76 -0.56; Ga -0.20 0.18 -2.06; Ga -2.24 -0.94 -0.26; Ga 2.44 0.35 -0.23; O 1.90 0.37 1.64; O -1.16 -2.21 0.61; Ga -0.86 2.33 0.88; Ga 0.34 -2.63 -0.50; O -1.35 -1.35 -1.93; O 1.64 1.33 -1.84; O 0.91 2.81 0.61; O -1.23 1.64 2.55; O -2.90 -0.62 1.55; Ga -1.62 -1.82 2.38; O -1.69 1.16 -2.75", "imaginary_wavenumber_cm⁻¹": 980}, "end": {"hydrogen_is": "a hydroxyl", "hydrogen": [{"nearest_O_Å": 0.974, "next_O_Å": 2.05, "between_those_O_Å": 2.58, "nearest_O's_metals": "Ga at 1.99 Å (5 O), Ga at 2.07 Å (5 O), Ga at 2.19 Å (6 O)", "Bader_charge_e": 0.61}]}, "end_over_the_start_eV": {"r²SCAN": -0.03, "HSE06": 0.02, "DD-PBE0": 0.04, "HISS": 0.09, "HSE06, relaxed": 0.01}, "barrier_eV": {"r²SCAN": 0.59, "HSE06": 0.65, "DD-PBE0": 0.71, "HISS": 0.81, "HSE06, relaxed": 0.66}, "barrier's_range_across_methods": {"eV": 0.23, "percent_of_their_mean": 33}, "zero-point_change_eV": -0.14, "rates": {"100 °C": {"prefactor_THz": 430.0, "log10_of_the_rate_per_second": {"r²SCAN": 6.7, "HSE06": 5.8, "DD-PBE0": 5.1, "HISS": 3.7, "HSE06, relaxed": 5.8}, "range_in_decades": 3.1, "H's_rate_over_D's": 4.7}, "250 °C": {"prefactor_THz": 100.0, "log10_of_the_rate_per_second": {"r²SCAN": 8.4, "HSE06": 7.7, "DD-PBE0": 7.2, "HISS": 6.2, "HSE06, relaxed": 7.7}, "range_in_decades": 2.2, "H's_rate_over_D's": 3.0}, "400 °C": {"prefactor_THz": 51.0, "log10_of_the_rate_per_second": {"r²SCAN": 9.3, "HSE06": 8.8, "DD-PBE0": 8.4, "HISS": 7.6, "HSE06, relaxed": 8.8}, "range_in_decades": 1.7, "H's_rate_over_D's": 2.4}}}, {"hop": "the proton moves to another O", "saddles_on_the_way": 1, "H_moves_Å": [3.62], "film's_change": {"furthest_move": "Ga by 0.65 Å", "move_over_0.5_Å": "2 Ga and 1 O", "bonds_broken": "2 Ga–O", "bonds_made": "1 Ga–O"}, "saddle": {"its_unstable_mode_moves_most": "H", "hydrogen": [{"nearest_O_Å": 1.191, "next_O_Å": 1.2, "between_those_O_Å": 2.36, "nearest_O's_metals": "Ga at 1.90 Å (4 O), Ga at 1.97 Å (5 O)", "Bader_charge_e": 0.62}], "atoms_within_3.5_Å_of_the_moving_H_xyz": "H 0.00 0.00 0.00; O -0.39 -0.11 1.12; O 0.26 -0.20 -1.15; Ga -2.01 0.53 0.21; Ga 1.32 -1.64 -0.60; O -1.11 1.97 -0.57; Ga 0.25 1.04 2.48; O -0.24 -2.73 -0.47; Ga -0.21 -0.26 -2.91; Ga -1.04 -2.48 1.23; O -2.61 -1.32 0.74; O 3.01 -0.30 -0.31; O 2.07 1.16 2.12; Ga 2.85 1.42 0.46; Ga 0.11 3.19 0.41; O 2.14 -2.40 0.86; O -0.75 2.56 2.00; O 1.80 2.80 -0.27", "imaginary_wavenumber_cm⁻¹": 608}, "end": {"hydrogen_is": "a hydroxyl", "hydrogen": [{"nearest_O_Å": 1.005, "next_O_Å": 1.56, "between_those_O_Å": 2.42, "nearest_O's_metals": "Ga at 1.84 Å (4 O), Ga at 1.98 Å (5 O)", "Bader_charge_e": 0.64}]}, "end_over_the_start_eV": {"r²SCAN": 0.12, "HSE06": 0.14, "DD-PBE0": 0.16, "HISS": 0.19, "HSE06, relaxed": 0.14}, "barrier_eV": {"r²SCAN": 1.04, "HSE06": 1.02, "DD-PBE0": 1.02, "HISS": 1.02, "HSE06, relaxed": 1.02}, "barrier's_range_across_methods": {"eV": 0.02, "percent_of_their_mean": 2}, "zero-point_change_eV": -0.09, "rates": {"100 °C": {"prefactor_THz": 47.0, "log10_of_the_rate_per_second": {"r²SCAN": -0.3, "HSE06": -0.1, "DD-PBE0": -0.1, "HISS": -0.1, "HSE06, relaxed": -0.1}, "range_in_decades": 0.3, "H's_rate_over_D's": 3.9}, "250 °C": {"prefactor_THz": 18.0, "log10_of_the_rate_per_second": {"r²SCAN": 3.3, "HSE06": 3.4, "DD-PBE0": 3.5, "HISS": 3.5, "HSE06, relaxed": 3.4}, "range_in_decades": 0.2, "H's_rate_over_D's": 2.7}, "400 °C": {"prefactor_THz": 11.0, "log10_of_the_rate_per_second": {"r²SCAN": 5.3, "HSE06": 5.4, "DD-PBE0": 5.4, "HISS": 5.4, "HSE06, relaxed": 5.4}, "range_in_decades": 0.1, "H's_rate_over_D's": 2.2}}}, {"hop": "the proton moves to another O", "saddles_on_the_way": 1, "H_moves_Å": [2.86], "film's_change": {"furthest_move": "Ga by 0.66 Å", "move_over_0.5_Å": "1 Ga and 1 O", "bonds_broken": "2 Ga–O", "bonds_made": "1 Ga–O"}, "saddle": {"its_unstable_mode_moves_most": "H", "hydrogen": [{"nearest_O_Å": 1.19, "next_O_Å": 1.28, "between_those_O_Å": 2.42, "nearest_O's_metals": "Ga at 1.87 Å (4 O), Ga at 2.01 Å (5 O), Ga at 2.34 Å (6 O)", "Bader_charge_e": 0.59}], "atoms_within_3.5_Å_of_the_moving_H_xyz": "H 0.00 0.00 0.00; O -0.99 0.61 -0.25; O 1.16 -0.51 -0.19; Ga 0.39 -0.28 -1.92; Ga -0.56 2.13 0.74; O -0.61 -2.05 -1.05; Ga 2.20 0.60 0.90; O 1.28 2.17 0.30; Ga -1.49 -1.99 0.66; O -1.13 -0.99 2.13; O 0.97 1.44 -2.30; Ga -2.60 0.05 -1.32; O -0.46 1.61 2.57; O -1.38 -0.39 -2.78; O 2.02 -0.54 2.38; O 0.35 -2.88 1.31; Ga 0.53 -1.51 2.78; O -3.11 -1.16 0.03; Ga 0.84 -3.31 -0.47", "imaginary_wavenumber_cm⁻¹": 956}, "end": {"hydrogen_is": "a hydroxyl", "hydrogen": [{"nearest_O_Å": 0.993, "next_O_Å": 1.65, "between_those_O_Å": 2.63, "nearest_O's_metals": "Ga at 1.93 Å (4 O), Ga at 2.13 Å (5 O), Ga at 2.26 Å (6 O)", "Bader_charge_e": 0.6}]}, "end_over_the_start_eV": {"r²SCAN": 0.35, "HSE06": 0.39, "DD-PBE0": 0.42, "HISS": 0.48, "HSE06, relaxed": 0.39}, "barrier_eV": {"r²SCAN": 1.31, "HSE06": 1.35, "DD-PBE0": 1.37, "HISS": 1.4, "HSE06, relaxed": 1.35}, "barrier's_range_across_methods": {"eV": 0.08, "percent_of_their_mean": 6}, "zero-point_change_eV": -0.1, "rates": {"100 °C": {"prefactor_THz": 77.0, "log10_of_the_rate_per_second": {"r²SCAN": -3.9, "HSE06": -4.3, "DD-PBE0": -4.6, "HISS": -5.0, "HSE06, relaxed": -4.3}, "range_in_decades": 1.1, "H's_rate_over_D's": 4.8}, "250 °C": {"prefactor_THz": 22.0, "log10_of_the_rate_per_second": {"r²SCAN": 0.7, "HSE06": 0.4, "DD-PBE0": 0.2, "HISS": -0.1, "HSE06, relaxed": 0.4}, "range_in_decades": 0.8, "H's_rate_over_D's": 3.0}, "400 °C": {"prefactor_THz": 12.0, "log10_of_the_rate_per_second": {"r²SCAN": 3.2, "HSE06": 3.0, "DD-PBE0": 2.8, "HISS": 2.6, "HSE06, relaxed": 3.0}, "range_in_decades": 0.6, "H's_rate_over_D's": 2.4}}}]}, {"charge": "−1", "start": {"hydrogen_is": "H on metal", "hydrogen": [{"nearest_O_Å": 2.409, "its_metals": "Ga at 1.52 Å (3 O)", "Bader_charge_e": -0.35}]}, "search": "41 relaxations at neighbouring places, 19 NEBs and 27 saddles", "ionising": "It can give electrons to the conduction band, as it becomes a hydroxyl. In r²SCAN the lowest such way found has its top 1.00 eV over the start. That is only an upper bound, and has no rate, since the band lies well over its true edge at this k-point.", "hops": [{"hop": "H moves among the metals", "saddles_on_the_way": 1, "H_moves_Å": [2.03], "film's_change": {"furthest_move": "Ga by 1.56 Å", "move_over_0.5_Å": "1 Ga", "bonds_broken": "2 Ga–O", "bonds_made": "2 Ga–O"}, "saddle": {"its_unstable_mode_moves_most": "H", "hydrogen": [{"nearest_O_Å": 2.316, "its_metals": "Ga at 1.50 Å (2 O)", "Bader_charge_e": -0.28}], "atoms_within_3.5_Å_of_the_moving_H_xyz": "H 0.00 0.00 0.00; Ga -1.31 -0.34 -0.66; O 1.20 -1.63 -1.13; O -0.59 1.68 1.61; Ga 0.34 0.26 2.47; O 1.91 1.42 -1.18; O 1.88 -0.57 1.86; O -2.57 0.95 -0.32; Ga 1.78 -0.19 -2.26; O -1.51 -1.77 -1.73; O -0.80 -1.18 2.71; Ga 0.52 3.03 0.97; O 0.03 3.26 -0.81; Ga -2.31 2.25 1.19", "imaginary_wavenumber_cm⁻¹": 96}, "end": {"hydrogen_is": "H on metal", "hydrogen": [{"nearest_O_Å": 2.16, "its_metals": "Ga at 1.51 Å (3 O), Ga at 2.16 Å (5 O)", "Bader_charge_e": -0.37}]}, "end_over_the_start_eV": {"r²SCAN": -0.04, "HSE06": -0.06, "DD-PBE0": -0.07, "HISS": -0.1, "HSE06, relaxed": -0.06}, "barrier_eV": {"r²SCAN": 0.45, "HSE06": 0.46, "DD-PBE0": 0.46, "HISS": 0.47, "HSE06, relaxed": 0.46}, "barrier's_range_across_methods": {"eV": 0.01, "percent_of_their_mean": 3}, "zero-point_change_eV": -0.02, "rates": {"100 °C": {"prefactor_THz": 6.0, "log10_of_the_rate_per_second": {"r²SCAN": 6.7, "HSE06": 6.6, "DD-PBE0": 6.5, "HISS": 6.5, "HSE06, relaxed": 6.6}, "range_in_decades": 0.2, "H's_rate_over_D's": 1.1}, "250 °C": {"prefactor_THz": 5.9, "log10_of_the_rate_per_second": {"r²SCAN": 8.4, "HSE06": 8.4, "DD-PBE0": 8.3, "HISS": 8.3, "HSE06, relaxed": 8.4}, "range_in_decades": 0.1, "H's_rate_over_D's": 1.1}, "400 °C": {"prefactor_THz": 6.0, "log10_of_the_rate_per_second": {"r²SCAN": 9.4, "HSE06": 9.4, "DD-PBE0": 9.3, "HISS": 9.3, "HSE06, relaxed": 9.3}, "range_in_decades": 0.1, "H's_rate_over_D's": 1.1}}}, {"hop": "from H on metal to a hydroxyl", "saddles_on_the_way": 1, "H_moves_Å": [1.44], "film's_change": {"furthest_move": "O by 1.01 Å", "move_over_0.5_Å": "2 O and 1 Ga", "bonds_broken": "3 Ga–O", "bonds_made": "2 Ga–O"}, "saddle": {"its_unstable_mode_moves_most": "H", "hydrogen": [{"nearest_O_Å": 1.348, "next_O_Å": 2.62, "between_those_O_Å": 3.2, "nearest_O's_metals": "Ga at 1.81 Å (4 O), Ga at 1.86 Å (5 O)", "its_metals": "Ga at 1.69 Å (3 O)", "Bader_charge_e": 0.1}], "atoms_within_3.5_Å_of_the_moving_H_xyz": "H 0.00 0.00 0.00; O 1.21 -0.22 -0.55; Ga -1.68 -0.07 -0.14; O -1.61 -1.15 -1.72; Ga 2.00 -1.78 -0.10; Ga 0.24 1.03 2.52; O 1.85 0.24 2.06; Ga 1.72 0.74 -2.05; O -0.63 2.44 1.59; O -0.90 -0.41 2.85; O -2.61 1.66 -0.29; O 0.62 -0.45 -3.09; Ga -0.05 -2.07 -2.44; O -1.55 -2.58 1.26; O 1.56 -2.43 1.58; O 1.90 2.43 -1.14", "imaginary_wavenumber_cm⁻¹": 993}, "end": {"hydrogen_is": "a hydroxyl", "hydrogen": [{"nearest_O_Å": 0.995, "next_O_Å": 2.37, "between_those_O_Å": 2.62, "nearest_O's_metals": "Ga at 1.85 Å (4 O), Ga at 1.89 Å (5 O)", "Bader_charge_e": 0.53}], "trapped_electrons": {"of_the_highest_filled_level": "Ga with 2 O has 36% (and gains 1.07 e)"}}, "end_over_the_start_eV": {"r²SCAN": 0.39, "HSE06": 0.33, "DD-PBE0": 0.36, "HISS": 0.43, "HSE06, relaxed": 0.33}, "barrier_eV": {"r²SCAN": 0.76, "HSE06": 0.81, "DD-PBE0": 0.88, "HISS": 0.99, "HSE06, relaxed": 0.81}, "barrier's_range_across_methods": {"eV": 0.22, "percent_of_their_mean": 26}, "zero-point_change_eV": -0.1, "rates": {"100 °C": {"prefactor_THz": 270.0, "log10_of_the_rate_per_second": {"r²SCAN": 4.1, "HSE06": 3.5, "DD-PBE0": 2.6, "HISS": 1.1, "HSE06, relaxed": 3.5}, "range_in_decades": 3.0, "H's_rate_over_D's": 3.1}, "250 °C": {"prefactor_THz": 110.0, "log10_of_the_rate_per_second": {"r²SCAN": 6.7, "HSE06": 6.2, "DD-PBE0": 5.6, "HISS": 4.5, "HSE06, relaxed": 6.2}, "range_in_decades": 2.2, "H's_rate_over_D's": 2.1}, "400 °C": {"prefactor_THz": 71.0, "log10_of_the_rate_per_second": {"r²SCAN": 8.1, "HSE06": 7.8, "DD-PBE0": 7.3, "HISS": 6.4, "HSE06, relaxed": 7.8}, "range_in_decades": 1.7, "H's_rate_over_D's": 1.8}}}]}], "note_on_the_runs": "A run of rough relaxations has up to four, with the time of all and the steps of the longest.", "run_times": ["rough r²SCAN relaxations of a search, in our DFT code, 17 runs (181 atoms): 163 to 543 s each on 8 vCPUs (AMD EPYC, Intel Xeon).", "rough r²SCAN bands, with their saddles and descents, in our DFT code, 51 runs (181 atoms): 174 to 2,318 s each on 8 vCPUs (AMD EPYC, Intel Xeon).", "r²SCAN saddle search and single point, in our DFT code, 6 runs (181 atoms): 214 to 544 s each on 8 vCPUs (AMD EPYC).", "single points in HSE06, DD-PBE0, HISS, with the search for lower states, in our DFT code, 10 runs (181 atoms): 35 to 81 s each on one H200.", "HSE06 saddle search and single point, in our DFT code, 5 runs (181 atoms): 25 to 41 s each on one H200.", "r²SCAN relaxation and single point, in our DFT code, 5 runs (181 atoms): 240 to 312 s each on 8 vCPUs (AMD EPYC).", "HSE06 relaxation and single point, in our DFT code, 5 runs (181 atoms): 19 to 28 s each on one H200.", "the whole cell's rough r²SCAN force constants, by finite differences, in our DFT code, 7 runs (181 atoms): 166 to 254 s each on one H200."]}